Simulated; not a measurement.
{"formula": "Dy3Cu4Sn4", "space_group": "Immm", "property": "surface energy and work function", "of": {"face": "(0 1 1)", "termination": "DyCu, with Sn at 0.41 Å beneath it as cut"}, "method": {"name": "r²SCAN on a slab", "program": "our DFT code", "known_error": "In our r²SCAN tests, work functions were 0.2 eV too low on average and up to 0.7 (37 faces of 16 crystals), and five elements' mean surface energies within 21% of measurement; compounds' are untested."}, "notes": ["The surface stress is rough: in our test on one face of a metal, it went from 0.8 to 1.9 N/m with the mesh and the thickness.", "The slab is bare and stoichiometric. A learned potential (PET-OMat) chose its cut and starting positions, from which r²SCAN relaxed it. A reconstruction may have been missed, and no other thickness was tried.", "The values leave out spin–orbit coupling.", "The remaining notes are on the crystal's structure and ground state.", "Dy is calculated as trivalent, with its 4f electrons held in the core, so their moment and levels are left out. Its PAW file is pslibrary's, regenerated with an added f projector that was set by agreement with VASP.", "The ground state's values with spin–orbit coupling are our DFT code's without it, plus the changes that VASP finds in r²SCAN, since our DFT code can't add it with our PAW files that hold 4f electrons in the core."], "structure": {"cell": {"a": 4.441, "b": 6.912, "c": 14.623}, "sites": [["Dy", "2a", 0, 0, 0], ["Dy", "4j", 0.5, 0, 0.3682], ["Cu", "8l", 0, 0.3132, 0.3295], ["Sn", "4h", 0, 0.2026, 0.5], ["Sn", "4i", 0, 0, 0.2164]], "relaxed_in": "r²SCAN", "starting_structure": "a calculated one from the Materials Project", "slab": {"atoms": 22, "thickness_A": 12.5, "surface_cell": {"a": 4.44, "b": 8.39, "gamma": 74.6}}}, "values": {"surface_energy_J_per_m2": 1.03, "work_function_eV": 3.98, "tensile_surface_stress_averaged_over_directions_N_per_m": -0.3, "outer_atoms_move_out_from_slab_middle_A": {"Cu": -0.82, "Dy": -0.26}}, "ground_state": {"method": "r²SCAN", "program": "our DFT code", "energy_above_hull_meV_per_atom": 0, "magnetic_order_without_4f_moments": "none"}, "notes_on_the_results": {"notes": ["The cut breaks 11.1 Dy–Cu (3.15 Å), 11.1 Dy–Sn (3.26 Å), 5.6 Cu–Sn (2.72 Å), 2.8 Dy–Dy (3.85 Å) and 2.8 Sn–Sn (2.80 Å) bonds per nm², for the two new faces together."]}, "run_times": {"this_property": ["The learned potential PET-OMat, first guess at the structure, which DFT may not use (11 atoms): 11 s on 4 vCPUs (AMD EPYC).", "The learned potential PET-OMat, screening and relaxations of candidate slabs, 3 runs (at most 112 atoms): from 61 s (1 face) to 7.3 min (13 faces) on 16 vCPUs, summing to 9.9 min.", "Our DFT code, r²SCAN relaxation in a fixed cell (22 atoms, 45 k-points, cell with vacuum, 6 steps): 2.0 min on 4 vCPUs (Intel Xeon 6975P-C).", "Our DFT code, r²SCAN single point, 6 runs: from 26 s (11 atoms, 960 k-points) to 70 s (55 atoms, 32 k-points, cell with vacuum) on 16 vCPUs (AMD EPYC), summing to 4.7 min.", "Our DFT code, r²SCAN relaxation in a fixed cell, 2 runs (cell with vacuum, 5 steps): 66 s (22 atoms, 54 k-points) and 1.9 min (55 atoms, 18 k-points) on 16 vCPUs (Intel Xeon).", "Together these used 4.9 vCPU-hours.", "These runs were for 3 cuts of its faces together."]}}